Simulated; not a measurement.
{"formula": "Gd2Au5Al10Si2", "space_group": "I4/mmm", "property": "Mössbauer parameters", "of": {"nucleus": "155Gd"}, "method": {"name": "r²SCAN", "program": "dft", "known_error": "In our tests its isomer shifts missed 17 measured ones by 0.02 mm/s on average, of a range of 0.7."}, "notes": ["The parameters are for atoms at rest. Velocities are for the γ ray of 86.5 keV. The coupling is eQVzz, for the ground level's tabulated quadrupole moment Q of +1270 mb (Stone, IAEA, INDC(NDS)-0833, 2021).", "The isomer shift is against a source in SmPd₃, from the density at the nucleus by a straight line that is fitted to the measured shifts of 17 sites. Thirteen of those sites are in closely related silicides, and none is in an oxide. In our tests on three metals, Vzz was 0.4 to 1.6 times the measured one.", "Spin–orbit coupling is left out, which can move the gradients at and beside Gd and Au. In our tests it moved some heavy elements' by next to nothing, and Bi's in Bi₂Se₃ by over half.", "The gradients are those of the magnetic state, whose order, uneven filling of the orbitals or slight distortion can give a site a gradient or an asymmetry that the structure's symmetry forbids.", "The remaining notes are on the crystal's structure and ground state.", "r²SCAN can choose the wrong magnetic order in a metal."], "caution": "The crystal's structure or ground state is in some doubt; see the notes after the results.", "values": {"sites": {"Gd": {"isomer_shift_mm_per_s": 0.65, "quadrupole_coupling_mm_per_s": 4.24, "Vzz_1e21_V_per_m2": 9.64, "asymmetry": 0, "Vzz_axis": "along c"}}}, "structure": {"cell": {"a": 4.251, "c": 38.877}, "sites": [["Gd", "4e", 0, 0, 0.1104], ["Au", "2a", 0, 0, 0], ["Au", "4e", 0, 0, 0.2116], ["Au", "4e", 0, 0, 0.4249], ["Al", "4d", 0, 0.5, 0.25], ["Al", "8g", 0, 0.5, 0.0384], ["Al", "8g", 0, 0.5, 0.1746], ["Si", "4e", 0, 0, 0.3633]], "relaxed_in": "r²SCAN", "starting_structure": "a calculated one from the Open Quantum Materials Database"}, "ground_state": {"method": "r²SCAN", "program": "dft", "energy_above_hull_meV_per_atom": 17, "magnetic_order": "antiferromagnetic", "kind_of_order_is_decided_in_this_method": false}, "notes_on_the_results": {"notes": ["No hyperfine field is given, since in our tests at Eu and Gd its contact part was 3 to 8 times the whole measured field.", "The remaining notes are on the crystal's structure and ground state.", "The magnetic order is undecided, since the lowest states are too close to rank with confidence."]}, "run_times": {"this_property": ["r²SCAN single point with electric field gradients, 2 runs (38 atoms, spin-polarised): 69 s (98 k-points) and 4.3 min (144 k-points) on 16 vCPUs."]}}